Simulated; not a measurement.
{"formula": "CuFeO2", "space_group": "P6_3/mmc", "property": "magnetocrystalline anisotropy and orbital moments", "method": {"name": "r²SCAN with spin–orbit coupling, in the projected form, by second variation, without the spins' canting", "program": "dft", "known_error": "On insulators with first-row d³ or high-spin d⁵ ions in our tests, it missed the measured anisotropy by up to 0.35 meV per magnetic atom. On eight of those in the DFT code, second variation missed by up to 0.13 meV, which was half of that crystal's measured value, and gave the wrong sign for one with a tiny anisotropy. r²SCAN has no unique form for spins that can tilt. On 60 random magnets with small cells, in the DFT code but with older PAW data and coarser k-meshes, the spin–orbit part in its multicollinear form, which we trust less, differed from the projected form's by a median of 21%, and had the other sign for 6."}, "notes": ["These values belong to the calculated collinear order, which may well not be the real one, and another order would have others.", "None of the insulators with first-row d³ or high-spin d⁵ ions that we set against measurement had a measured anisotropy over 0.3 meV per magnetic atom. Where the calculated one was larger, PBE and r²SCAN have differed by as much as a factor of two or three.", "The anisotropy is for 0 K, and includes the dipolar energy. We haven't tested the orbital moments against measurements.", "The remaining notes are on the crystal's structure and ground state.", "r²SCAN binds monovalent Cu in oxides too weakly against divalent Cu and the metal, by about 0.1 eV for each Cu atom in our test against measurement. So it makes Cu₂O unstable against CuO and Cu, though the real one is stable.", "In our tests on oxides, the gap in r²SCAN with a U missed measured ones by 0.5 eV on average, and was about as often too wide as too narrow.", "r²SCAN+U can choose the wrong magnetic order, or give one to a crystal that really has none."], "caution": "The crystal's structure or ground state is in some doubt; see the notes after the results.", "structure": {"cell": {"a": 3.04, "c": 11.422}, "sites": [["Cu", "2c", "1/3", "2/3", 0.25], ["Fe", "2a", 0, 0, 0], ["O", "4f", "1/3", "2/3", 0.0901]], "relaxed_in": "r²SCAN+U (U = 2.5 eV on Fe)", "starting_structure": "a measured one from the Crystallography Open Database"}, "values": {"anisotropy_constant_MJ_per_m3": 0.67, "anisotropy_energy_meV_per_magnetic_atom": 0.19, "easy_axis": "c", "hard_axis": "[120]", "direction_is_clear_of_the_known_error": false, "orbital_moments_μB": {"spins along c": {"Fe": 0.024}, "spins along a": {"Fe": 0.017}}}, "ground_state": {"method": "r²SCAN+U", "program": "dft", "energy_above_hull_meV_per_atom": 12, "magnetic_order": "antiferromagnetic"}, "notes_on_the_results": {"notes": ["In the calculated order, spins are opposed in 1/3 of the Fe–Fe pairs at 3.04 Å. The real crystal's pattern can be another.", "Spin–orbit coupling is added to the collinear state by second variation. In r²SCAN the spin moments within atomic spheres are Fe ±3.89; O ±0.28 and ±0.09 μB. This calculation leaves out the U, so its moments and gap differ from the ground state's. Without spin–orbit coupling, and on a rough k-mesh, the gap is about 0.6 eV.", "The easiest direction comes out as c. Spins along a cost 0.192 meV per magnetic atom more, and along [120], the hardest, 0.345. The barrier between the first two is K = 0.67 MJ/m³. In our tests on insulators semilocal functionals have missed by as much as this K, so which direction is easiest is in some doubt. The order has less symmetry than the crystal, and this is for the domain whose spins are reversed by the shortest step along [110] and kept by that along a.", "In meV per magnetic atom, the energy along a less that along c is made of +0.333 from spin–orbit coupling in second variation and −0.141 from the dipolar fields between the atoms (without a sample's shape). Half the change in each element's spin–orbit energy is Cu +0.135, Fe +0.177, O +0.021. That splits what two elements cause together equally between them, and would add up to the first part if second order were exact.", "Orbital moments are means over a site's atoms, projected on orthogonalised (Löwdin) atomic orbitals, in second variation, and positive where parallel to the atom's spin.", "The dipolar part is summed over the spin density of the run without spin–orbit coupling. It leaves out each atom's field on itself, taking an atom to be all the points that lie nearest to it. With touching spheres as the atoms, it would be −0.134 meV per magnetic atom, in place of −0.141.", "In its projected form, r²SCAN sees the spin density only along the direction that is being tested, so a tilt of the spins away from that direction has no exchange field. Symmetry lets the spins cant when they lie along some of these directions. The projected form leaves out the energy of that canting, which can exceed the whole anisotropy, and reverse its sign. Second variation in the multicollinear form, which includes canting but can also give an ion a false anisotropy, above all one of spin ½, would make the whole energy along a less that along c +0.293 meV per magnetic atom, in place of +0.192.", "The finest k-mesh has 384 points, with a smearing of 0.05 eV. The directions are compared by their free energies at that smearing. The PAW data and the cutoff, of 594 eV, are the defaults of the DFT code.", "The remaining notes are on the crystal's structure and ground state.", "In its magnetic order, a distortion strains the crystal by up to 0.2%, which is averaged out in the structure that is given."]}, "run_times": {"this_property": ["r²SCAN single point, 2 runs (32 atoms, spin-polarised): 30 s (32 k-points) and 30 s (48 k-points) on 8 vCPUs (Intel Xeon).", "NumPy and SciPy, dipolar sum over the spin density: 18 s on 8 vCPUs (Intel Xeon).", "r²SCAN single point with force-theorem magnetic anisotropy, continued from the converged state, 3 runs (32 atoms, 48 k-points, spin-polarised): from 1.8 min to 5.5 min (384-point k-mesh for the non-self-consistent bands) on 8 vCPUs (Intel Xeon), summing to 12 min.", "Together these used 1.7 vCPU-hours."]}}